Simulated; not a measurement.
{"formula": "Sr2Ni4SnGe3", "space_group": "P-4m2", "property": "Bader charges", "method": {"name": "r²SCAN, with Bader's analysis of the density", "program": "our DFT code", "known_error": "In our tests on over 100 crystals, our DFT code's and VASP's mean charges of an element differed by 0.01 e in the median, and by about 0.3 e at most, in perchlorates, where our DFT code's match a calculation with all the electrons."}, "notes": ["Sites are numbered by element in the order of the structure's list, and are given only where an element's atoms differ by 0.05 e or more.", "A Bader charge is not an oxidation state: in a salt it's usually smaller, and in an alloy it also counts how the atoms share the space.", "Our own script averages the atoms' charges, and gives any maximum of the density on a bond between two like atoms of a non-metal or metalloid to those atoms.", "Electrons between the atoms, as in an electride, count as an atom's unless the density has a maximum there.", "The values leave out spin–orbit coupling."], "structure": {"cell": {"a": 4.249, "c": 9.992}, "sites": [["Sr", "2g", 0, 0.5, 0.2406], ["Ni", "1a", 0, 0, 0], ["Ni", "1b", 0.5, 0.5, 0], ["Ni", "2g", 0, 0.5, 0.6384], ["Sn", "1c", 0.5, 0.5, 0.5], ["Ge", "1d", 0, 0, 0.5], ["Ge", "2g", 0, 0.5, 0.8863]], "relaxed_in": "r²SCAN", "starting_structure": "a calculated one from the Alexandria database"}, "values": {"mean_charges_e": {"Sr": 1.36, "Ni": -0.4, "Sn": 0.08, "Ge": -0.39}, "charges_of_unlike_sites_e": {"Ni1": -0.29, "Ni2": -0.29, "Ni3": -0.52, "Ge1": -0.35, "Ge2": -0.42}, "mean_basin_volumes_Å3": {"Sr": 17.4, "Ni": 16.0, "Sn": 21.5, "Ge": 20.1}}, "ground_state": {"method": "r²SCAN", "program": "our DFT code", "energy_above_hull_meV_per_atom": 64, "magnetic_order": "none"}, "run_times": {"this_property": ["Our DFT code, r²SCAN single point with Bader charges (10 atoms, 486 k-points): 60 s on 4 vCPUs (AMD EPYC)."]}}